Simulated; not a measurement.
{"material": "amorphous Y₀.₆Mg₀.₄O₁.₃ on GaN", "family": "amorphous insulators on GaN and silicon carbide", "design": {"channel": "GaN", "host": "Y", "guest": "Mg", "share": 0.4, "nitrogen": 0}, "what": "one cell of amorphous Y₀.₆Mg₀.₄O₁.₃", "formula": "Mg19Y28O61", "method": "Quenched from the melt with the learned potential PET-MAD, which also gave the vibrations, and relaxed with its cell in r²SCAN (our DFT code). The gap with vibrations is from one snapshot, so its difference from the gap at rest is noisy. A gap is at Γ. It passes over one filled level for every 20 anions, and up to as many empty ones that are spread over fewer than ten atoms. The optical permittivity is from r²SCAN in VASP.", "check_against_measurements": {"summary": "Barriers for holes were compared with 18 photoemission values from three groups, mostly of simple oxides on GaN. A change of insulator within one group's values was 0.63 eV off, against 1.03 eV for predicting no change, but among the metal oxides alone it was hardly better than predicting no change. Barriers for electrons failed the same check (1.6 eV off, no better than no change), and oxynitrides, the interface's own dipole and the other properties are unchecked.", "properties": {"barrier for holes": {"bar": "missed, with an error in a change of 0.63 eV, where 0.5 was allowed and predicting no change gives 1.03", "least_change_taken_as_resolved": "0.65 eV"}}, "failed": {"barrier for electrons": "an error in a change of 1.63 eV, against a bar of 0.50 and 1.60 for predicting no change"}}, "known_limit": "Against 12 measured cases on GaN and SiC, ten of this method's conduction edges were within about 0.8 eV, as often high as low. MgO's was about 3 eV too low, and that of an oxide of Al and Ti 1.5 eV too high. So a change in the barrier for electrons between insulators was no better than predicting none.", "caveats": ["By our own rule, a cell is partly crystallised if its cations' strongest Bragg peak is over half a perfect crystal's. Glassy ones have 0.15 to 0.4 of it, and some lie between.", "The hybrid's gaps of these glasses can miss those of real films by about 2 eV either way. Silica's is 9.9 eV against a measured 8.9 (Afanas'ev and Stesmans, 2000), and MgO's barriers on GaN are 2.3 eV for holes and 0.1 for electrons, against a measured 1.2 and 2.8 (Supardan and colleagues, 2019)."], "quench_ps": 14.1, "partly_crystallised": false, "density_g_cm3": 4.298, "optical_permittivity_zz": 3.479, "gap_ev": {"r2scan": 3.534, "hse06": 4.544, "dielectric_dependent_pbe0": 5.6, "dielectric_dependent_pbe0_with_vibrations": 5.356}, "cations": {"Mg": {"anions_around": 4.632, "median_bond_angstrom": 2.022}, "Y": {"anions_around": 5.964, "median_bond_angstrom": 2.274}}, "largest_force_left_ev_angstrom": 0.034, "structure_from_learned_potential": {"lattice_angstrom": [[11.509, 0.0, 0.0], [0.0, 11.509, 0.0], [0.0, 0.0, 11.509]], "sites_fractional": [["Mg", 0.2702, 0.8839, 0.1625], ["O", 0.7969, 0.286, 0.8574], ["O", 0.9578, 0.375, 0.6052], ["Mg", 0.2019, 0.1586, 0.8952], ["Y", 0.7136, 0.0973, 0.2413], ["O", 0.5998, 0.6411, 0.6043], ["O", 0.0798, 0.0951, 0.9979], ["Y", 0.5776, 0.8413, 0.2405], ["O", 0.304, 0.7634, 0.7509], ["O", 0.6522, 0.7866, 0.4134], ["O", 0.3348, 0.189, 0.3831], ["O", 0.5246, 0.505, 0.7991], ["O", 0.8577, 0.8424, 0.9983], ["O", 0.8898, 0.3982, 0.3437], ["Y", 0.7683, 0.7732, 0.5778], ["Mg", 0.4373, 0.0852, 0.2683], ["Y", 0.8885, 0.6477, 0.8386], ["O", 0.2572, 0.7692, 0.2927], ["Mg", 0.3472, 0.8306, 0.4368], ["Y", 0.6714, 0.4193, 0.9024], ["O", 0.585, 0.1556, 0.3736], ["Mg", 0.7566, 0.5084, 0.3514], ["Y", 0.9825, 0.5427, 0.2312], ["Y", 0.8327, 0.2761, 0.5004], ["Y", 0.9295, 0.9243, 0.1649], ["Y", 0.4905, 0.3243, 0.3556], ["O", 0.1667, 0.5212, 0.6086], ["Y", 0.3984, 0.6827, 0.9107], ["O", 0.3524, 0.0754, 0.8695], ["O", 0.7515, 0.5795, 0.9731], ["O", 0.2042, 0.9198, 0.4979], ["O", 0.5047, 0.6571, 0.2593], ["Mg", 0.3392, 0.2351, 0.5661], ["Mg", 0.0239, 0.1171, 0.7109], ["O", 0.6142, 0.4603, 0.4195], ["Y", 0.4767, 0.1156, 0.013], ["O", 0.3264, 0.4411, 0.2874], ["O", 0.4354, 0.8793, 0.582], ["O", 0.6125, 0.0469, 0.8664], ["Y", 0.3341, 0.6138, 0.1904], ["Mg", 0.4528, 0.7313, 0.6499], ["O", 0.7577, 0.6032, 0.215], ["Mg", 0.1345, 0.0631, 0.1502], ["Mg", 0.8557, 0.0123, 0.4869], ["Y", 0.9269, 0.2017, 0.9706], ["Y", 0.0854, 0.8076, 0.3846], ["O", 0.0618, 0.2537, 0.8265], ["Mg", 0.8105, 0.7564, 0.3376], ["O", 0.7614, 0.9137, 0.2514], ["O", 0.4581, 0.5405, 0.0399], ["Y", 0.1434, 0.3518, 0.69], ["Y", 0.5459, 0.0072, 0.5087], ["Mg", 0.7929, 0.7077, 0.0855], ["O", 0.8536, 0.1434, 0.3687], ["Y", 0.9784, 0.549, 0.532], ["O", 0.1333, 0.571, 0.114], ["O", 0.3878, 0.6651, 0.4925], ["O", 0.4107, 0.3869, 0.5254], ["O", 0.7569, 0.5051, 0.7478], ["O", 0.9753, 0.3667, 0.0986], ["O", 0.5343, 0.7647, 0.8177], ["O", 0.2524, 0.5433, 0.875], ["O", 0.906, 0.8531, 0.4583], ["O", 0.3226, 0.2992, 0.7468], ["O", 0.4331, 0.1089, 0.6266], ["O", 0.4494, 0.9369, 0.3483], ["O", 0.0941, 0.5908, 0.3839], ["O", 0.9497, 0.739, 0.226], ["O", 0.309, 0.7547, 0.0566], ["O", 0.7602, 0.767, 0.7705], ["Y", 0.5834, 0.4436, 0.6151], ["O", 0.1652, 0.1986, 0.5785], ["Y", 0.3846, 0.4035, 0.899], ["Y", 0.1511, 0.6529, 0.7484], ["Y", 0.3053, 0.9588, 0.6977], ["O", 0.0717, 0.9741, 0.2915], ["O", 0.5266, 0.2752, 0.9069], ["Y", 0.7444, 0.1195, 0.738], ["Y", 0.2741, 0.2796, 0.194], ["O", 0.8981, 0.1302, 0.6035], ["O", 0.3051, 0.0565, 0.155], ["O", 0.6854, 0.2787, 0.6252], ["O", 0.9716, 0.6832, 0.6622], ["O", 0.0104, 0.4924, 0.8219], ["O", 0.626, 0.7665, 0.0665], ["O", 0.1096, 0.8897, 0.0816], ["Mg", 0.4531, 0.1787, 0.7765], ["Mg", 0.64, 0.6391, 0.7711], ["O", 0.112, 0.2042, 0.2575], ["O", 0.1338, 0.003, 0.767], ["Y", 0.6714, 0.8702, 0.9087], ["O", 0.5637, 0.0179, 0.1473], ["Mg", 0.553, 0.6453, 0.4306], ["O", 0.895, 0.0566, 0.8376], ["Mg", 0.1343, 0.7273, 0.0446], ["Mg", 0.8854, 0.3903, 0.7558], ["Y", 0.1052, 0.4392, 0.9774], ["Mg", 0.9475, 0.2535, 0.2423], ["O", 0.826, 0.6234, 0.4534], ["O", 0.2479, 0.308, 0.0047], ["O", 0.0566, 0.7324, 0.8948], ["O", 0.716, 0.975, 0.5897], ["Mg", 0.5994, 0.6035, 0.1225], ["Y", 0.1676, 0.0964, 0.4163], ["O", 0.8674, 0.1258, 0.1341], ["Y", 0.0266, 0.9287, 0.9029], ["Y", 0.2795, 0.5231, 0.4596], ["O", 0.4617, 0.2433, 0.176]]}, "structure_after_r2scan": {"lattice_angstrom": [[11.505, 0.039, -0.212], [0.039, 11.395, -0.392], [-0.212, -0.392, 11.591]], "sites_fractional": [["Mg", 0.2732, 0.8865, 0.1853], ["O", 0.81, 0.2907, 0.86], ["O", 0.9468, 0.3776, 0.6011], ["Mg", 0.2052, 0.161, 0.8914], ["Y", 0.714, 0.09, 0.2361], ["O", 0.5949, 0.6439, 0.5986], ["O", 0.0928, 0.1073, 0.0003], ["Y", 0.5688, 0.8392, 0.2326], ["O", 0.3041, 0.7689, 0.7504], ["O", 0.645, 0.8086, 0.4154], ["O", 0.3476, 0.194, 0.3799], ["O", 0.5253, 0.5184, 0.8036], ["O", 0.854, 0.8228, 1.0], ["O", 0.898, 0.4019, 0.3437], ["Y", 0.7777, 0.7791, 0.5846], ["Mg", 0.4392, 0.0806, 0.2605], ["Y", 0.8943, 0.6574, 0.8432], ["O", 0.2427, 0.7627, 0.294], ["Mg", 0.3389, 0.8259, 0.4339], ["Y", 0.6807, 0.4251, 0.8928], ["O", 0.5858, 0.1366, 0.3679], ["Mg", 0.7555, 0.5006, 0.3508], ["Y", 0.9837, 0.5337, 0.2224], ["Y", 0.8065, 0.2799, 0.5071], ["Y", 0.9277, 0.9071, 0.1663], ["Y", 0.4934, 0.3164, 0.3531], ["O", 0.1623, 0.5141, 0.6011], ["Y", 0.411, 0.6889, 0.9198], ["O", 0.3616, 0.0873, 0.861], ["O", 0.7923, 0.5644, 0.9721], ["O", 0.205, 0.9205, 0.5027], ["O", 0.4972, 0.658, 0.2702], ["Mg", 0.3465, 0.2437, 0.5596], ["Mg", 0.011, 0.1157, 0.7257], ["O", 0.6532, 0.405, 0.4337], ["Y", 0.4936, 0.1237, 0.9998], ["O", 0.3244, 0.4369, 0.2808], ["O", 0.4392, 0.8742, 0.5759], ["O", 0.6301, 0.0484, 0.8829], ["Y", 0.3237, 0.6094, 0.19], ["Mg", 0.4458, 0.7333, 0.6549], ["O", 0.7403, 0.5886, 0.2151], ["Mg", 0.1203, 0.0599, 0.1538], ["Mg", 0.8532, 0.0186, 0.4932], ["Y", 0.9325, 0.2074, 0.9829], ["Y", 0.0789, 0.8049, 0.3908], ["O", 0.065, 0.2615, 0.826], ["Mg", 0.8016, 0.759, 0.3421], ["O", 0.7547, 0.9053, 0.2432], ["O", 0.4514, 0.5387, 0.0449], ["Y", 0.138, 0.3486, 0.6805], ["Y", 0.5484, 0.9978, 0.503], ["Mg", 0.787, 0.6911, 0.0908], ["O", 0.8467, 0.1436, 0.3749], ["Y", 0.9731, 0.544, 0.5228], ["O", 0.1321, 0.579, 0.1088], ["O", 0.3762, 0.6642, 0.491], ["O", 0.4176, 0.395, 0.5182], ["O", 0.7544, 0.5063, 0.7419], ["O", 0.9921, 0.3699, 0.0941], ["O", 0.5342, 0.7726, 0.8194], ["O", 0.2566, 0.5538, 0.8787], ["O", 0.9037, 0.8579, 0.4615], ["O", 0.3266, 0.3108, 0.7347], ["O", 0.4303, 0.1071, 0.6173], ["O", 0.4276, 0.928, 0.3321], ["O", 0.0891, 0.5906, 0.3825], ["O", 0.9341, 0.729, 0.2278], ["O", 0.3169, 0.7608, 0.0674], ["O", 0.7597, 0.7711, 0.7739], ["Y", 0.5825, 0.4438, 0.6151], ["O", 0.1745, 0.2063, 0.5586], ["Y", 0.3885, 0.4108, 0.8982], ["Y", 0.1539, 0.652, 0.7461], ["Y", 0.3033, 0.9618, 0.6867], ["O", 0.0679, 0.9684, 0.2962], ["O", 0.5352, 0.2827, 0.9006], ["Y", 0.7425, 0.1212, 0.7462], ["Y", 0.2697, 0.2685, 0.1842], ["O", 0.888, 0.1413, 0.616], ["O", 0.2882, 0.0592, 0.1744], ["O", 0.6673, 0.2724, 0.6439], ["O", 0.9676, 0.6861, 0.6585], ["O", 0.0185, 0.5005, 0.8149], ["O", 0.6153, 0.7443, 0.062], ["O", 0.1035, 0.8923, 0.0831], ["Mg", 0.4507, 0.1903, 0.7654], ["Mg", 0.6402, 0.6465, 0.7632], ["O", 0.1118, 0.2059, 0.2651], ["O", 0.1381, 0.0136, 0.7707], ["Y", 0.6737, 0.8691, 0.9211], ["O", 0.5585, 0.0068, 0.135], ["Mg", 0.5407, 0.6768, 0.4394], ["O", 0.9002, 0.0547, 0.8432], ["Mg", 0.1448, 0.7303, 0.0371], ["Mg", 0.8907, 0.3935, 0.7572], ["Y", 0.1104, 0.4401, 0.9677], ["Mg", 0.9474, 0.2437, 0.2675], ["O", 0.8162, 0.6287, 0.4529], ["O", 0.2578, 0.3135, 0.9984], ["O", 0.0656, 0.7429, 0.8886], ["O", 0.7167, 0.9783, 0.5961], ["Mg", 0.585, 0.5943, 0.1389], ["Y", 0.1864, 0.0927, 0.4048], ["O", 0.8744, 0.1207, 0.1381], ["Y", 0.0378, 0.936, 0.9031], ["Y", 0.273, 0.5169, 0.4541], ["O", 0.4655, 0.2362, 0.1717]]}, "run_times": ["r²SCAN and HSE06 on the channel's crystal in our DFT code (4 atoms): 11 s on 16 vCPUs (Intel Xeon).", "melt, quench and vibrations of the glass with PET-MAD, 6 runs (108 atoms): 1,832 to 1,926 s each on 4 vCPUs (AMD EPYC).", "r²SCAN relaxation of the glass in our DFT code, 6 runs (108 atoms): 109 to 269 s each on 16 vCPUs (AMD EPYC, Intel Xeon).", "levels of the glass in our DFT code, once with HSE06 and twice with dielectric-dependent PBE0, 6 runs (108 atoms): 342 to 834 s each on 16 vCPUs (AMD EPYC, Intel Xeon).", "melt and quench of the insulator on the channel with PET-MAD, 10 runs (292 atoms): 548 to 1,705 s each on 16 vCPUs (AMD EPYC, Intel Xeon).", "r²SCAN relaxation of the stack in our DFT code, 10 runs (382 atoms): 461 to 1,445 s each on 16 vCPUs (Intel Xeon)."]}